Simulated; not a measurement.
{"formula": "Sr2MnMoO6", "space_group": "I4/m", "property": "surface energy and band edges", "of": {"face": "(1 0 0)", "termination": "half a plane of O, with half a plane of O at 0.49 Å and Sr2MnMoO2 at 1.65 Å beneath it as cut"}, "method": {"name": "r²SCAN+U (U = 1.7 eV on Mn and 2.7 eV on Mo) on a slab", "program": "dft", "known_error": "Magnets with a gap are untested, and on ten faces of other crystals ionisation energies were on average 0.8 eV too low in r²SCAN and 0.4 eV off in HSE06, and up to 1.7 and 1.1 too low. No slab in those tests had a U."}, "notes": ["Those differ slightly, which adds to the error of any difference between the runs, and can by itself fail a check.", "The slab was started in the crystal's magnetic order, and no other was tried at the face.", "The moments are sizes, for each element's outermost atoms, however deep those lie. Each is within a sphere whose radius is about 0.4 of its atom's shortest bond, so a change in that bond at the face changes the value by that alone.", "The cut isn't flat, but goes round some atoms.", "The cut breaks 26.6 Sr–O (2.59 to 3.06 Å) and 8.9 Mn–O (1.94 Å) bonds per nm², for the two new faces together.", "The slab is bare and stoichiometric. A learned potential (PET-OMat) chose its cut and starting positions, from which r²SCAN+U relaxed it, with its middle held. A reconstruction may have been missed.", "The remaining notes are on the crystal's structure and ground state.", "The gap in r²SCAN+U may be too narrow, but a U on Mo or W can also open a gap in a crystal that is really a metal.", "r²SCAN+U can choose the wrong magnetic order, or give one to a crystal that really has none."], "caution": "Some of these results are doubtful; see the notes after them.", "structure": {"cell": {"a": 5.489, "c": 8.206}, "sites": [["Sr", "4d", 0, 0.5, 0.25], ["Mn", "2a", 0, 0, 0], ["Mo", "2b", 0, 0, 0.5], ["O", "4e", 0, 0, 0.2695], ["O", "8h", 0.2008, 0.2904, 0]], "relaxed_in": "r²SCAN+U (U = 1.7 eV on Mn and 2.7 eV on Mo)", "starting_structure": "a calculated one from the Materials Project", "slab": {"atoms": 120, "thickness_A": 16.5, "surface_cell": {"a": 8.21, "b": 10.98, "gamma": 90.0}}}, "values": {"surface_energy_J_per_m2": 0.89, "ionisation_energy_eV": 4.24, "electron_affinity_eV": 3.48, "gap_at_face_eV": 0.76, "tensile_surface_stress_averaged_over_directions_N_per_m": 0.5, "outer_atoms_move_out_from_slab_middle_A": {"O": -0.22}, "moment_within_spheres_of_topmost_atoms_μB": {"Mn": 3.87, "Mo": 0.02}, "their_moment_within_spheres_in_the_crystal_μB": {"Mn": 3.36, "Mo": 0.49}}, "ground_state": {"method": "r²SCAN+U", "program": "dft", "energy_above_hull_meV_per_atom": 21, "magnetic_order": "antiferromagnetic"}, "notes_on_the_results": {"notes": ["A calculation of the band edges in HSE06 failed, since the slab's spins changed in one of its runs.", "In the slab's middle, the orbitals that have a U started from the crystal's own filling. Near its faces they went on from a thinner slab's, which had started from that too. The free atoms were slightly shaken. Some or all of the outer Mn and Mo ions ended in another filling than the crystal's. The outer ions' other fillings weren't searched, and one may lie lower.", "The remaining notes are on the crystal's structure and ground state.", "Started from a learned potential's guess instead, DFT relaxes the crystal into another form, with space group I4/m and 12.82 Å³ per atom, which is 17 meV per atom lower.", "The crystal lies 21 meV per atom above another structure of this formula, a measured one (COD 1532956) in space group P2_1/c."]}, "run_times": {"this_property": ["The learned potential PET-OMat, first guess at the structure, which DFT may not use (20 atoms): 9 s on 4 vCPUs (AMD EPYC).", "The learned potential PET-OMat, screening and relaxations of candidate slabs, 4 runs: from 89 s (at most 96 atoms, 1 face) to 14 min (at most 200 atoms, 6 faces) on 16 vCPUs (AMD EPYC), summing to 22 min.", "r²SCAN+U relaxation in a fixed cell, 12 runs (spin-polarised): from 54 s (20 atoms, 120 k-points, 6 steps) to 20 min (80 atoms, 9 k-points, cell with vacuum, 27 steps) on 16 vCPUs, summing to 73 min.", "r²SCAN+U single point, 17 runs (spin-polarised): from 15 s (20 atoms, 120 k-points) to 5.2 min (120 atoms, 12 k-points, cell with vacuum) on 16 vCPUs, summing to 36 min.", "r²SCAN+U single point with band energies, 6 runs (spin-polarised): from 8 s (20 atoms, 32 k-points, bands at 1 k-point) to 8.3 min (120 atoms, 12 k-points, bands at 17 k-points, cell with vacuum) on 16 vCPUs, summing to 29 min.", "HSE06 single point with band energies (20 atoms, 32 k-points, bands at 3 k-points, spin-polarised): 70 s on 16 vCPUs (AMD EPYC).", "PBEsol+U single point, 2 runs (20 atoms, 12 k-points, spin-polarised): 5 to 10 s each on 4 vCPUs (AMD EPYC).", "PBEsol+U search for the lowest filling of the orbitals (20 atoms, 12 k-points, spin-polarised, light settings): 45 s on 4 vCPUs (AMD EPYC).", "HSE06 single point with band energies (20 atoms, 32 k-points, bands at 3 k-points, spin-polarised): 3.4 min on 16 vCPUs (AMD EPYC).", "HSE06 single point, 2 runs (spin-polarised, cell with vacuum): 2.3 h (60 atoms, 9 k-points) and 3.1 h (80 atoms, 4 k-points) on 32 vCPUs (Intel Xeon).", "HSE06 single point, with its SCF unconverged, 2 runs (60 atoms, 6 k-points, spin-polarised, cell with vacuum): 16 to 42 min each on 16 vCPUs (AMD EPYC).", "r²SCAN+U single point, 2 runs (100 atoms, spin-polarised, cell with vacuum): 10 min (16 k-points) and 2.1 h (49 k-points) on 32 vCPUs.", "HSE06 single point, unfinished (60 atoms, 9 k-points, spin-polarised, cell with vacuum): 20 h on 16 vCPUs (Intel Xeon).", "Together these used 625 vCPU-hours.", "These runs were for 5 cuts of its faces together."]}}